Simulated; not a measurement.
{"formula": "CoNiGa2", "space_group": "P4/mmm", "property": "magnetocrystalline anisotropy and orbital moments", "method": {"name": "r²SCAN with spin–orbit coupling, in the projected form, by second variation, summed by tetrahedra", "program": "dft", "known_error": "On 20 ferromagnetic metals in our tests, given their measured structures and orders, it had the measured easy direction for 16 and the anisotropy constant within a factor of two for 10, but another order can reverse its sign. r²SCAN has no unique form for spins that can tilt. On 60 random magnets with small cells, in the DFT code but with smearing, older PAW data and coarser k-meshes, the spin–orbit part in its multicollinear form, which we trust less, differed from the projected form's by a median of 21%, and had the other sign for 6. In the projected form, second variation came within 10% of self-consistent runs for 56 of the 58 of those that had both."}, "notes": ["The anisotropy field is 2K/M, the magnetic hardness is √(K/μ₀M²), and the bound on the energy product is for a coercivity as large as that field.", "The anisotropy is for 0 K, and includes the dipolar energy. We haven't tested the orbital moments against measurements.", "The remaining notes are on the crystal's structure and ground state.", "r²SCAN puts the magnetic metals Cr, Fe and Co too low in energy beside many of their compounds, so one that has been made can seem unstable, most of all where that element is among its competing phases.", "r²SCAN can give a metal moments that are too large, or that the real one lacks, and can choose the wrong order."], "values": {"anisotropy_constant_MJ_per_m3": 0.15, "anisotropy_energy_meV_per_magnetic_atom": 0.043, "easy_axis": "c", "direction_is_clear_of_the_k_point_error": true, "anisotropy_field_T": 1.3, "magnetic_hardness_parameter": 1.48, "bound_on_the_energy_product_kJ_per_m3": 17, "spin_magnetisation_T": 0.29, "orbital_moments_μB": {"spins along c": {"Co": 0.045, "Ni": 0.012}, "spins along a": {"Co": 0.042, "Ni": 0.005}}}, "structure": {"cell": {"a": 4.023, "c": 2.937}, "sites": [["Co", "1a", 0, 0, 0], ["Ni", "1c", 0.5, 0.5, 0], ["Ga", "2e", 0, 0.5, 0.5]], "relaxed_in": "r²SCAN", "starting_structure": "a calculated one from the Alexandria database"}, "ground_state": {"method": "r²SCAN", "program": "dft", "energy_above_hull_meV_per_atom": 26, "magnetic_order": "ferromagnetic"}, "notes_on_the_results": {"notes": ["Spin–orbit coupling is added to the collinear state by second variation. In r²SCAN the spin moments within atomic spheres are Co 1.12, Ni 0.19 μB.", "The easy axis is c. Spins at right angles to it, along a, cost 0.043 meV per magnetic atom more, so K = 0.146 MJ/m³, to within about 0.015 from the k-points and how they are summed.", "In meV per magnetic atom, the energy along a less that along c is made of +0.045 from spin–orbit coupling in second variation with smearing, −0.005 from removing the smearing and +0.003 from the dipolar fields between the atoms (without a sample's shape). Half the change in each element's spin–orbit energy is Co +0.055, Ni −0.011, Ga +0.000. That splits what two elements cause together equally between them, and would add up to the first part if second order were exact.", "Orbital moments are means over a site's atoms, projected on orthogonalised (Löwdin) atomic orbitals, in second variation, and positive where parallel to the atom's spin.", "The dipolar part is summed over the spin density of the run without spin–orbit coupling. It leaves out each atom's field on itself, taking an atom to be all the points that lie nearest to it. With touching spheres as the atoms, it would be +0.002 meV per magnetic atom, in place of +0.003.", "In its projected form, r²SCAN sees the spin density only along the direction that is being tested, so a tilt of the spins away from that direction has no exchange field.", "The finest k-mesh has 8,424 points. The directions' energies are summed on it by tetrahedra, which have no smearing but converge more slowly with the k-mesh. The density, the spin and orbital moments and the elements' shares have a Gaussian smearing of 0.1 eV. The PAW data and the cutoff, of 561 eV, are the defaults of the DFT code."]}, "run_times": {"this_property": ["r²SCAN single point (4 atoms, 1,053 k-points, spin-polarised): 7 s on 4 vCPUs (Intel Xeon).", "NumPy and SciPy, dipolar sum over the spin density: 1 s on 4 vCPUs (Intel Xeon).", "r²SCAN single point with force-theorem magnetic anisotropy, continued from the converged state (4 atoms, 1,053 k-points, 8,424-point k-mesh for the non-self-consistent bands, spin-polarised): 53 s on 4 vCPUs (Intel Xeon).", "Together these used 4.1 vCPU-minutes."]}}